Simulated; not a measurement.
{"formula": "V6Ga5", "space_group": "P6_3/mmc", "property": "surface energy and work function", "of": {"face": "(1 0 -1 1)", "terminations": ["VGa2, with V3Ga at 0.22 Å beneath it as cut", "Ga, with V2Ga at 0.27 Å beneath it as cut"]}, "method": {"name": "r²SCAN on a slab", "program": "dft"}, "notes": ["The slab's two sides differ, so its energy and stress are their means, and any pair of numbers is in the order of the terminations.", "The slab is bare and stoichiometric. A learned potential (PET-OMat) chose its cut and starting positions, from which r²SCAN relaxed it, with its middle held.", "The remaining notes are on the crystal's structure and ground state.", "r²SCAN can give a metal moments that are too large, or that the real one lacks, and can choose the wrong order."], "caution": "Some of these results are doubtful; see the notes after them.", "structure": {"cell": {"a": 8.443, "c": 5.105}, "sites": [["V", "6g", 0.5, 0, 0], ["V", "6h", 0.1565, 0.313, 0.25], ["Ga", "2a", 0, 0, 0], ["Ga", "2c", "1/3", "2/3", 0.25], ["Ga", "6h", 0.7964, 0.5928, 0.25]], "relaxed_in": "r²SCAN", "starting_structure": "a calculated one from the Materials Project", "slab": {"atoms": 66, "thickness_A": 12.6, "surface_cell": {"a": 8.44, "b": 9.87, "gamma": 64.7}}}, "values": {"mean_surface_energy_J_per_m2": null, "work_function_eV": null}, "ground_state": {"method": "r²SCAN", "program": "dft", "energy_above_hull_meV_per_atom": 32, "magnetic_order": "ferrimagnetic", "kind_of_order_is_decided_in_this_method": false}, "notes_on_the_results": {"notes": ["The slab, or the cell that it's set against, may not have kept the crystal's state of spins and orbitals. So its figures are unreliable, and none is given as a value.", "The cut breaks 27.9 V–Ga (2.56 to 2.76 Å), 15.9 Ga–Ga (2.55 to 3.31 Å) and 12.0 V–V (2.55 to 2.82 Å) bonds per nm², for the two new faces together.", "The remaining notes are on the crystal's structure and ground state.", "The magnetic order is undecided, since the lowest states are too close to rank with confidence.", "In its magnetic order, a distortion shifts atoms by up to 0.01 Å, which is averaged out in the structure that is given."], "on_the_method": {"known_error": "None applies, since it gives no value."}}, "run_times": {"this_property": ["The learned potential PET-OMat, first guess at the structure, which DFT may not use (22 atoms): 12 s on 4 vCPUs (AMD EPYC).", "The learned potential PET-OMat, screening and relaxations of candidate slabs, 3 runs (at most 96 atoms): from 57 s (1 face) to 4.1 min (7 faces) on 16 vCPUs (AMD EPYC), summing to 7.2 min.", "r²SCAN relaxation in a fixed cell, 5 runs (spin-polarised, cell with vacuum): from 5.6 min (44 atoms, 40 k-points, 8 steps) to 19 min (66 atoms, 25 k-points, 8 steps) on 16 vCPUs (AMD EPYC), summing to 51 min.", "r²SCAN single point, 8 runs (spin-polarised): from 75 s (22 atoms, 637 k-points) to 11 min (66 atoms, 49 k-points, cell with vacuum) on 16 vCPUs (AMD EPYC), summing to 40 min.", "Together these used 26 vCPU-hours.", "These runs were for 5 cuts of its faces together."]}}